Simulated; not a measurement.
{"formula": "La3TiBi5", "space_group": "P6_3/mcm", "property": "surface energy and work function", "of": {"face": "(1 0 -1 1)", "termination": "half a plane of LaBi, with Bi at 0.43 Å beneath it as cut"}, "method": {"name": "r²SCAN+rVV10 on a slab", "program": "dft", "known_error": "In our r²SCAN tests, work functions were 0.2 eV too low on average and up to 0.7 (37 faces of 16 crystals), and five elements' mean surface energies within 21% of measurement; compounds' are untested."}, "notes": ["The surface stress is rough: in our test on one face of a metal, it went from 0.8 to 1.9 N/m with the mesh and the thickness.", "The cut leaves half of one plane on each side, and a face that ends in a whole plane can have very different values.", "The slab is bare and stoichiometric. A learned potential (PET-OMat) chose its cut and starting positions, from which r²SCAN+rVV10 relaxed it. A reconstruction may have been missed, and no other thickness was tried.", "The values leave out spin–orbit coupling."], "values": {"surface_energy_J_per_m2": 0.93, "work_function_eV": 3.91, "tensile_surface_stress_averaged_over_directions_N_per_m": 0.7, "outer_atoms_move_out_from_slab_middle_A": {"La": -0.29, "Bi": -0.01}}, "structure": {"cell": {"a": 9.751, "c": 6.455}, "sites": [["La", "6g", 0.3813, 0, 0.25], ["Ti", "2b", 0, 0, 0], ["Bi", "4d", "1/3", "2/3", 0], ["Bi", "6g", 0.7496, 0, 0.25]], "relaxed_in": "r²SCAN+rVV10", "starting_structure": "a measured one from the Crystallography Open Database", "slab": {"atoms": 108, "thickness_A": 15.4, "surface_cell": {"a": 9.75, "b": 21.26, "gamma": 90.0}}}, "ground_state": {"method": "r²SCAN+rVV10", "program": "dft", "energy_above_hull_meV_per_atom": 0, "magnetic_order": "none"}, "notes_on_the_results": {"notes": ["The cut breaks 17.4 La–Bi (3.27 to 3.59 Å), 2.9 La–La (3.97 Å), 2.9 Ti–Bi (2.93 Å), 1.9 Bi–Bi (3.23 Å) and 1.0 Ti–Ti (3.23 Å) bonds per nm², for the two new faces together.", "Another cut of this face gives 0.95 J/m², as the mean of its two sides.", "Another cut of this face gives 0.92 J/m²."]}, "run_times": {"this_property": ["The learned potential PET-OMat, first guess at the structure, which DFT may not use (18 atoms): 9 s on 4 vCPUs (AMD EPYC).", "The learned potential PET-OMat, screening and relaxations of candidate slabs, 4 runs: from 49 s (at most 112 atoms, 1 face) to 4.3 min (at most 112 atoms, 11 faces) on 16 vCPUs (AMD EPYC), summing to 7.4 min.", "r²SCAN+rVV10 relaxation in a fixed cell, 6 runs (cell with vacuum): from 48 s (36 atoms, 16 k-points, 5 steps) to 9.0 min (108 atoms, 8 k-points, 8 steps) on 16 vCPUs (AMD EPYC), summing to 22 min.", "r²SCAN+rVV10 relaxation in a fixed cell (108 atoms, 8 k-points, cell with vacuum, 7 steps): 4.2 min on 32 vCPUs (AMD EPYC).", "r²SCAN+rVV10 single point, 13 runs: from 19 s (18 atoms, 396 k-points) to 7.1 min (108 atoms, 18 k-points, cell with vacuum) on 16 vCPUs (AMD EPYC), summing to 31 min.", "Together these used 18 vCPU-hours.", "These runs were for 7 cuts of its faces together."]}}